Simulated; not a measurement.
{"formula": "Tl3FeCl5", "space_group": "I422", "property": "magnetic ordering temperature, exchange couplings and magnons", "method": {"name": "r²SCAN+U+rVV10 (U = 2.5 eV on Fe) fit to collinear orders' energies, with a classical Monte Carlo", "program": "The DFT code and UppASD 6.0.2", "known_error": "On oxides and fluorides with a U it was mostly too low, and came within a quarter of the measured ordering temperature for 7 of 9 in our first test but only 1 of 11 in a second, where it gave 0.1 to 2 times the measured one, and it was far too high for a ferromagnetic iodide."}, "notes": ["These values belong to the calculated collinear order, which may well not be the real one, and another order would have others.", "The couplings are from the energies of collinear orders, with the relaxed crystal held. 12 runs were made, in cells of up to 36 atoms. The k-meshes have 8 to 16 points.", "The magnons are from linear spin-wave theory without anisotropy.", "The Curie–Weiss temperature is much rougher than an ordering temperature, and can have the wrong sign where couplings compete.", "A coupling's neighbours are the number of such pairs that an atom of its first site has, on average.", "With the same couplings, quantum spins S would have mean-field and Curie–Weiss temperatures (S + 1)/S times as large as these classical ones.", "With a U the couplings and magnons may still be too strong. Classical spins order too low, which can hide that in the temperature.", "The values leave out spin–orbit coupling.", "The remaining notes are on the crystal's structure and ground state.", "In our tests on five chlorides and bromides, the gap in r²SCAN with a U was up to 1.5 eV too narrow.", "r²SCAN+U+rVV10 can choose the wrong magnetic order, or give one to a crystal that really has none.", "With a U, an order of the d orbitals can distort a crystal far more than it really does."], "values": {"neel_temperature_K": 3.4, "mean_field_temperature_K": 4.6, "curie_weiss_temperature_K": -3.6, "model_keeps_the_order": true, "magnon_bandwidth_meV": 0.61, "fastest_magnon_speed_km_per_s": 0.32, "mean_spins_with_what_they_induce_μB": {"Fe": 4.0}, "chief_couplings": [{"pair": "Fe–Fe", "distance_Å": 5.8, "neighbours": 4, "spins": "opposed", "J_meV": -0.22}, {"pair": "Fe–Fe", "distance_Å": 7.35, "neighbours": 2, "spins": "opposed", "J_meV": -0.09}, {"pair": "Fe–Fe", "distance_Å": 9.36, "neighbours": 8, "spins": "parallel", "J_meV": 0.02}]}, "structure": {"cell": {"a": 8.203, "c": 14.691}, "sites": [["Tl", "2a", 0, 0, 0], ["Tl", "2b", 0, 0, 0.5], ["Tl", "8j", 0.155, 0.655, 0.25], ["Fe", "4c", 0, 0.5, 0], ["Cl", "4e", 0, 0, 0.26], ["Cl", "16k", 0.152, 0.3368, 0.0961]], "relaxed_in": "r²SCAN+U+rVV10 (U = 2.5 eV on Fe)", "starting_structure": "a calculated one from the Materials Project"}, "ground_state": {"method": "r²SCAN+U+rVV10", "program": "dft", "energy_above_hull_meV_per_atom": 27, "magnetic_order": "antiferromagnetic"}, "notes_on_the_results": {"notes": ["They are fitted to E = −Σ J e·e over pairs of unit vectors, so a positive J favours parallel spins. There are 5 couplings, out to 9.4 Å, which take in those of longer bonds. Of the couplings, 2 are too small to tell from none, and taken as none. The fit misses the energies by 0.00 meV per spin, where those energies span 1.1 meV per spin.", "All of one atom's couplings add up to: Fe +1.18 meV. In such a sum each counts as positive where it favours this order. In the model, parallel spins lie 1.1 meV per spin above this order, with the structure held.", "In the model this order is stable against every small turn, so no spiral, canting or other order lies lower.", "The remaining notes are on the crystal's structure and ground state.", "The crystal's relaxation began in space group I4/mcm with 18 atoms in the primitive cell, and didn't keep that symmetry."]}, "run_times": {"this_property": ["r²SCAN+U+rVV10 single point, 2 runs (18 atoms, 16 k-points, spin-polarised): 25 to 30 s each on 4 vCPUs (AMD EPYC).", "r²SCAN+U+rVV10 single point, 10 runs (36 atoms, spin-polarised): from 13 s to 45 s (both of those: 8 k-points) on 16 vCPUs (AMD EPYC), summing to 4.9 min.", "UppASD, classical Heisenberg Monte Carlo temperature scan with the model's ground state and spin waves (2 spins and 14 couplings per cell, supercells of some thousands of spins): 28 s on 16 vCPUs (Intel Xeon).", "Together these used 89 vCPU-minutes."]}}